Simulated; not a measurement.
{"material": "amorphous Sm₀.₉Ti₀.₁O₁.₅₅ on Si", "family": "amorphous insulators on silicon, germanium and other cubic channels", "design": {"channel": "Si", "host": "Sm", "guest": "Ti", "share": 0.1, "nitrogen": 0}, "what": "one cell of amorphous Sm₀.₉Ti₀.₁O₁.₅₅", "formula": "Sm34Ti4O59", "method": "Quenched from the melt with the learned potential PET-MAD, which also gave the vibrations, and relaxed with its cell in r²SCAN (our DFT code). The gap with vibrations is from one snapshot, so its difference from the gap at rest is noisy. A gap is at Γ. It passes over one filled level for every 20 anions, and up to as many empty ones that are spread over fewer than ten atoms. The optical permittivity is from r²SCAN in VASP.", "check_against_measurements": {"summary": "This method failed its check, against internal photoemission from one group on 12 channels and photoemission from seven groups on silicon. Between channels, a change in the insulator's conduction edge over the channel's valence edge was 0.68 eV off (root mean square), where 0.5 was allowed and predicting no change gives 0.70. A change of insulator was 0.69 eV off for electrons, against 0.64, and 0.87 for holes, against 0.92. Without silica, both were about twice as far off as predicting no change. Against internal photoemission, the conduction edges of insulators other than silica lay 0.5 eV too low on silicon, on average, and 0.5 eV too high on germanium. Barriers for holes were 0.7 eV too high on average, and Al₂O₃'s and HfO₂'s on silicon 0.9 to 2.3 eV too high. Nine of the alloy channels weren't compared, SiGe among them. The channel's gap, which the barrier for electrons subtracts, is unchecked, as are the density, the permittivity and the bonds.", "properties": {}}, "known_limit": "Where our DFT code holds a lanthanide's 4f shell in the core, it uses pslibrary's PAW files with an added f projector. That projector was set by agreement with VASP, so a repeat in VASP isn't wholly independent.", "caveats": ["The learned potential treated Sm as Y. DFT has Sm with its 4f shell in the core, so the edges leave out any 4f levels.", "By our own rule, a cell is partly crystallised if its cations' strongest Bragg peak is over half a perfect crystal's. Glassy ones have 0.15 to 0.4 of it, and some lie between.", "The hybrid's gaps of these glasses can miss those of real films by about 2 eV either way. Silica's is 9.9 eV against a measured 8.9 (Afanas'ev and Stesmans, 2000)."], "quench_ps": 13.8, "partly_crystallised": false, "density_g_cm3": 6.828, "optical_permittivity_zz": 4.127, "gap_ev": {"r2scan": 3.805, "hse06": 4.89, "dielectric_dependent_pbe0": 5.567, "dielectric_dependent_pbe0_with_vibrations": 5.497}, "cations": {"Sm": {"anions_around": 6.265, "median_bond_angstrom": 2.361}, "Ti": {"anions_around": 5.5, "median_bond_angstrom": 1.926}}, "largest_force_left_ev_angstrom": 0.045, "structure_from_learned_potential": {"lattice_angstrom": [[11.208, 0.0, 0.0], [0.0, 11.208, 0.0], [0.0, 0.0, 11.208]], "sites_fractional": [["Sm", 0.0114, 0.8092, 0.8245], ["O", 0.7639, 0.4891, 0.4856], ["O", 0.6876, 0.1473, 0.8249], ["Ti", 0.8239, 0.538, 0.3244], ["Sm", 0.3353, 0.612, 0.4893], ["Sm", 0.8164, 0.3095, 0.836], ["Sm", 0.2844, 0.3958, 0.0717], ["Sm", 0.4875, 0.7464, 0.7001], ["O", 0.1778, 0.2121, 0.8577], ["O", 0.6258, 0.8176, 0.808], ["O", 0.3748, 0.8368, 0.8428], ["Sm", 0.5544, 0.8289, 0.4159], ["O", 0.4545, 0.3496, 0.847], ["O", 0.4001, 0.8105, 0.5348], ["O", 0.2642, 0.115, 0.3829], ["Sm", 0.526, 0.1819, 0.95], ["Sm", 0.5281, 0.8278, 0.98], ["O", 0.8724, 0.1992, 0.0018], ["Sm", 0.2772, 0.6706, 0.8934], ["Ti", 0.5405, 0.3175, 0.2044], ["O", 0.968, 0.7909, 0.1903], ["O", 0.4672, 0.4589, 0.1177], ["O", 0.4391, 0.5811, 0.803], ["O", 0.6473, 0.7287, 0.5689], ["Sm", 0.0555, 0.6352, 0.5841], ["Sm", 0.3598, 0.0578, 0.2024], ["O", 0.654, 0.4424, 0.2703], ["O", 0.2602, 0.443, 0.6489], ["Sm", 0.726, 0.0874, 0.4181], ["Sm", 0.2607, 0.0276, 0.8344], ["Sm", 0.9821, 0.0501, 0.6084], ["O", 0.4358, 0.6726, 0.3368], ["Ti", 0.6329, 0.9666, 0.1861], ["O", 0.5138, 0.015, 0.0654], ["Sm", 0.0727, 0.177, 0.021], ["Sm", 0.2954, 0.2965, 0.4653], ["O", 0.6381, 0.6515, 0.0244], ["Sm", 0.8996, 0.3322, 0.5232], ["O", 0.5311, 0.0087, 0.3163], ["O", 0.1657, 0.9853, 0.6576], ["Sm", 0.1008, 0.9092, 0.1086], ["O", 0.1496, 0.695, 0.7395], ["O", 0.1705, 0.5458, 0.1558], ["O", 0.2417, 0.0463, 0.0417], ["O", 0.7055, 0.4631, 0.7838], ["Sm", 0.8072, 0.3208, 0.1447], ["Sm", 0.5625, 0.1455, 0.6666], ["O", 0.1326, 0.748, 0.9919], ["O", 0.8769, 0.5285, 0.153], ["O", 0.4645, 0.3068, 0.3457], ["O", 0.8343, 0.9455, 0.5087], ["O", 0.2573, 0.8905, 0.2504], ["Sm", 0.7755, 0.5855, 0.6538], ["O", 0.7411, 0.6778, 0.2961], ["Sm", 0.9148, 0.8319, 0.369], ["Sm", 0.0658, 0.1435, 0.3353], ["O", 0.5773, 0.8169, 0.1962], ["O", 0.4904, 0.5274, 0.586], ["O", 0.2009, 0.4839, 0.919], ["O", 0.8865, 0.9594, 0.7547], ["O", 0.9047, 0.7354, 0.6484], ["O", 0.3927, 0.6967, 0.0664], ["O", 0.0985, 0.3108, 0.4551], ["O", 0.4196, 0.2369, 0.1152], ["O", 0.9457, 0.2355, 0.6997], ["Sm", 0.8281, 0.028, 0.9259], ["O", 0.0255, 0.9807, 0.9384], ["Sm", 0.2343, 0.9181, 0.4736], ["Sm", 0.8048, 0.7384, 0.0954], ["O", 0.766, 0.9453, 0.2819], ["Sm", 0.104, 0.3699, 0.7755], ["O", 0.6045, 0.9919, 0.5592], ["Sm", 0.5772, 0.4927, 0.929], ["O", 0.4504, 0.2982, 0.5998], ["O", 0.9719, 0.398, 0.9198], ["O", 0.9002, 0.695, 0.9313], ["Sm", 0.0872, 0.4476, 0.3033], ["O", 0.4347, 0.0957, 0.8026], ["O", 0.6942, 0.2473, 0.5414], ["Sm", 0.276, 0.7011, 0.2173], ["O", 0.7256, 0.9138, 0.039], ["O", 0.1381, 0.2972, 0.1726], ["O", 0.908, 0.155, 0.4494], ["Ti", 0.4122, 0.4314, 0.7072], ["O", 0.1789, 0.7209, 0.4496], ["O", 0.0111, 0.0698, 0.1732], ["Sm", 0.5595, 0.6128, 0.1987], ["O", 0.6659, 0.2007, 0.2243], ["O", 0.9591, 0.4803, 0.6523], ["Sm", 0.5914, 0.3942, 0.4725], ["O", 0.6567, 0.3347, 0.0167], ["O", 0.2683, 0.471, 0.3799], ["Sm", 0.7422, 0.8762, 0.6584], ["O", 0.9604, 0.6003, 0.3925], ["O", 0.0551, 0.9614, 0.4244], ["Sm", 0.0244, 0.564, 0.0133], ["O", 0.8972, 0.3707, 0.3184]]}, "structure_after_r2scan": {"lattice_angstrom": [[11.563, 0.277, 0.009], [0.277, 11.491, -0.338], [0.009, -0.338, 11.452]], "sites_fractional": [["Sm", 0.0066, 0.8046, 0.8214], ["O", 0.7566, 0.496, 0.4889], ["O", 0.6975, 0.1422, 0.8215], ["Ti", 0.8214, 0.54, 0.3384], ["Sm", 0.331, 0.6373, 0.4603], ["Sm", 0.8182, 0.3135, 0.843], ["Sm", 0.273, 0.3779, 0.0532], ["Sm", 0.4919, 0.7291, 0.6806], ["O", 0.2033, 0.2349, 0.8988], ["O", 0.6449, 0.7658, 0.791], ["O", 0.3871, 0.8319, 0.833], ["Sm", 0.5687, 0.8226, 0.3983], ["O", 0.4728, 0.3417, 0.817], ["O", 0.4104, 0.8151, 0.5218], ["O", 0.2623, 0.1236, 0.3889], ["Sm", 0.5443, 0.1784, 0.9608], ["Sm", 0.5443, 0.8151, 0.9671], ["O", 0.8709, 0.2019, 0.002], ["Sm", 0.2808, 0.6663, 0.8786], ["Ti", 0.5143, 0.323, 0.2012], ["O", 0.9764, 0.7838, 0.2135], ["O", 0.4604, 0.4456, 0.1054], ["O", 0.4385, 0.5708, 0.7879], ["O", 0.6514, 0.7336, 0.5542], ["Sm", 0.0778, 0.5976, 0.5855], ["Sm", 0.3473, 0.0615, 0.1991], ["O", 0.6383, 0.428, 0.2645], ["O", 0.2541, 0.4207, 0.664], ["Sm", 0.7393, 0.0733, 0.4227], ["Sm", 0.2829, 0.0239, 0.8444], ["Sm", 0.9894, 0.0517, 0.6216], ["O", 0.4316, 0.6784, 0.3105], ["Ti", 0.614, 0.9687, 0.1816], ["O", 0.5012, 0.006, 0.06], ["Sm", 0.0679, 0.1754, 0.0267], ["Sm", 0.2827, 0.3119, 0.4691], ["O", 0.6611, 0.644, 0.0237], ["Sm", 0.8904, 0.3348, 0.5308], ["O", 0.52, 0.008, 0.31], ["O", 0.1838, 0.0104, 0.6662], ["Sm", 0.0863, 0.9098, 0.1166], ["O", 0.1551, 0.6972, 0.7349], ["O", 0.1773, 0.5368, 0.1636], ["O", 0.2286, 0.0372, 0.0432], ["O", 0.7077, 0.4622, 0.7685], ["Sm", 0.7888, 0.3181, 0.15], ["Sm", 0.5643, 0.1655, 0.6708], ["O", 0.156, 0.7401, 0.0154], ["O", 0.8895, 0.5271, 0.1796], ["O", 0.4391, 0.3336, 0.3397], ["O", 0.8468, 0.9332, 0.5078], ["O", 0.2494, 0.8937, 0.2428], ["Sm", 0.781, 0.5998, 0.6626], ["O", 0.7217, 0.6658, 0.3028], ["Sm", 0.9741, 0.8079, 0.4065], ["Sm", 0.0626, 0.1449, 0.3444], ["O", 0.5794, 0.8143, 0.1817], ["O", 0.4618, 0.534, 0.5697], ["O", 0.1915, 0.4951, 0.9167], ["O", 0.8885, 0.9566, 0.7551], ["O", 0.9195, 0.7307, 0.6464], ["O", 0.4154, 0.6801, 0.0398], ["O", 0.0818, 0.3164, 0.4556], ["O", 0.4083, 0.2324, 0.1104], ["O", 0.9581, 0.2346, 0.7095], ["Sm", 0.8295, 0.0268, 0.9336], ["O", 0.0245, 0.9777, 0.9402], ["Sm", 0.2498, 0.9404, 0.4825], ["Sm", 0.7979, 0.7594, 0.1296], ["O", 0.7477, 0.9384, 0.2691], ["Sm", 0.1045, 0.3622, 0.7867], ["O", 0.6158, 0.0023, 0.5572], ["Sm", 0.5792, 0.4976, 0.9119], ["O", 0.4511, 0.3058, 0.5835], ["O", 0.9736, 0.3981, 0.9347], ["O", 0.9134, 0.7201, 0.9591], ["Sm", 0.071, 0.4459, 0.2976], ["O", 0.4514, 0.0922, 0.8092], ["O", 0.692, 0.2516, 0.5343], ["Sm", 0.2792, 0.705, 0.1753], ["O", 0.7159, 0.9185, 0.0336], ["O", 0.1435, 0.2889, 0.1787], ["O", 0.9087, 0.1499, 0.4651], ["Ti", 0.4078, 0.4277, 0.6983], ["O", 0.1617, 0.7487, 0.468], ["O", 0.9926, 0.0795, 0.1778], ["Sm", 0.5641, 0.6013, 0.1827], ["O", 0.6343, 0.1997, 0.1774], ["O", 0.9566, 0.4789, 0.6668], ["Sm", 0.5871, 0.4004, 0.4662], ["O", 0.6713, 0.3469, 0.9922], ["O", 0.2108, 0.4963, 0.4281], ["Sm", 0.7393, 0.8831, 0.6552], ["O", 0.9518, 0.5959, 0.4101], ["O", 0.0684, 0.9755, 0.4378], ["Sm", 0.0247, 0.5723, 0.0288], ["O", 0.8808, 0.3693, 0.3265]]}, "run_times": ["r²SCAN and HSE06 on the channel's crystal in our DFT code (8 atoms): 26 s on 16 vCPUs (Intel Xeon).", "melt, quench and vibrations of the glass with PET-MAD, 6 runs (97 atoms): 1,879 to 2,250 s each on 4 vCPUs (AMD EPYC).", "r²SCAN relaxation of the glass in our DFT code, 6 runs (97 atoms): 173 to 703 s each on 16 vCPUs (AMD EPYC, Intel Xeon).", "levels of the glass in our DFT code, once with HSE06 and twice with dielectric-dependent PBE0, 6 runs (97 atoms): 333 to 604 s each on 16 vCPUs (AMD EPYC, Intel Xeon).", "melt and quench of the insulator on the channel with PET-MAD, 10 runs (206 atoms): 610 to 1,361 s each on 16 vCPUs (AMD EPYC, Intel Xeon).", "r²SCAN relaxation of the stack in our DFT code, 10 runs (206 atoms): 108 to 356 s each on 16 vCPUs (AMD EPYC, Intel Xeon)."]}